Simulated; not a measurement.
{"formula": "SrBiO3", "space_group": "C2/c", "property": "dielectric response", "method": {"name": "r²SCAN perturbation theory, at 0 K", "program": "dft", "known_error": "In our tests of r²SCAN on salts of Pb or Bi, without spin–orbit coupling, the static permittivity was typically 17% from the measured one and up to 68% (12 crystals), and no electronic permittivity under 10 was compared with a measurement."}, "notes": ["The indices and the reflectance, at normal incidence, hold well below the gap and above the vibrations, and the polarisability is by Clausius and Mossotti's relation. A single permittivity is a mean over directions, and the single index and the reflectance follow from the mean electronic permittivity. The principal indices are listed lowest first, and the birefringence is their spread.", "Tensors have x along a and y in the plane of a and b, and a Born tensor is that of the atom at its site's listed position, with a row for each direction of the field. An element's sites are numbered in the structure's order.", "The listed frequencies are harmonic, at Γ and transverse, with each degenerate set given once. Stability away from Γ wasn't calculated."], "caution": "Some of these results are doubtful; see the notes after them.", "values": {"static_permittivity": 26.5, "electronic_permittivity": 6.64, "ionic_permittivity": 19.8, "refractive_index": 2.58, "principal_refractive_indices": [2.528, 2.558, 2.643], "birefringence": 0.116, "reflectance_below_the_gap": 0.194, "electronic_polarisability_Å3_per_formula_unit": 12.2, "static_permittivity_tensor": [[27.7, 0, -3.8], [0, 25.5, 0], [-3.8, 0, 26.2]], "electronic_permittivity_tensor": [[6.98, 0, 0.05], [0, 6.39, 0], [0.05, 0, 6.55]], "born_charges_e": [{"site": "Sr", "mean": 2.49, "tensor": [[2.47, 0.01, 0.18], [0.11, 2.53, 0.29], [0.06, 0.07, 2.48]]}, {"site": "Bi1", "mean": 5.63, "tensor": [[5.53, 0.4, 1.11], [-0.1, 5.71, -1.15], [-1.35, -0.02, 5.66]]}, {"site": "Bi2", "mean": 4.84, "tensor": [[5.28, 0, -0.55], [0, 4.68, 0], [0.71, 0, 4.55]]}, {"site": "O1", "mean": -2.62, "tensor": [[-3.88, -0.05, 0.83], [-0.01, -1.67, 0.19], [0.96, -0.09, -2.31]]}, {"site": "O2", "mean": -2.64, "tensor": [[-2.11, 0.75, -0.9], [0.9, -3.1, 1.15], [-0.61, 1.14, -2.72]]}, {"site": "O3", "mean": -2.47, "tensor": [[-1.88, 0.35, -0.4], [0.31, -2.96, 0.69], [-0.08, 1.09, -2.56]]}], "infrared_active_frequencies_cm-1": [82, 85, 93, 117, 119, 126, 132, 141, 146, 150, 154, 159, 187, 190, 217, 226, 242, 253, 266, 290, 293, 302, 312, 393, 416, 444, 458, 492, 505, 571], "permittivity_that_each_adds": [0.04, 0.92, 0.62, 0.19, 0.53, 2.63, 0.4, 2.22, 1.52, 0.6, 1.23, 0.1, 0.03, 0.04, 0.78, 0.57, 0.81, 2.22, 0.45, 0.43, 0.64, 0.11, 0.39, 0.0, 0.88, 0.76, 0.62, 0.03, 0.04, 0.02], "other_optical_frequencies_cm-1": [53, 55, 72, 102, 118, 128, 131, 147, 150, 155, 173, 177, 193, 215, 268, 299, 314, 325, 335, 356, 361, 380, 390, 466, 485, 547, 549], "highest_polar_longitudinal_frequency_cm-1": 587}, "structure": {"cell": {"a": 10.582, "b": 6.047, "c": 10.328, "beta": 109.21}, "sites": [["Sr", "8f", 0.1371, 0.2038, 0.6311], ["Bi", "4c", 0.25, 0.25, 0], ["Bi", "4e", 0, 0.276, 0.25], ["O", "8f", 0.0786, 0.2313, 0.0647], ["O", "8f", 0.1523, 0.4587, 0.8309], ["O", "8f", 0.1759, 0.027, 0.3736]], "relaxed_in": "r²SCAN", "starting_structure": "a calculated one from the Alexandria database"}, "ground_state": {"method": "r²SCAN", "program": "dft", "energy_above_hull_meV_per_atom": 14, "magnetic_order": "none"}, "notes_on_the_results": {"notes": ["The k-mesh may be coarse for the vibrations. It wasn't refined further, since a small error in their forces would change the static permittivity by under 4%.", "The least direct gap is only 1.00 eV in r²SCAN, whose gaps are usually too narrow, and spin–orbit coupling is left out, so the electronic permittivity and the figures that follow from it may be far off.", "Of the 19.8 that the ions add to the mean permittivity, 2.63 comes from the vibration at 126 cm⁻¹ (kinetic energy 54% Bi, 26% O and 19% Sr), 2.22 from that at 141 cm⁻¹ (37% Bi, 34% O and 30% Sr) and 2.22 from that at 253 cm⁻¹ (76% O and 23% Bi). The lowest vibration that adds 0.1 or more is at 85 cm⁻¹ (44% Sr, 40% Bi and 16% O), and adds 0.92. The polar vibrations' mean frequency, weighted by what each adds and taken over inverse squares, is 156 cm⁻¹.", "The lowest optical vibration's kinetic energy is 50% Bi, 37% Sr and 13% O, and the highest one's 95% O.", "The structure's symmetry forbids piezoelectricity.", "The remaining notes are on the crystal's structure and ground state.", "The crystal lies 14 meV per atom above another structure of this formula, a measured one (COD 1008815) in space group P2_1/c.", "At its size, the gap in r²SCAN is typically 20 to 40% too narrow, by our tests, and can be under half the real one."]}, "run_times": {"this_property": ["r²SCAN DFPT Γ-point phonons, permittivity and Born charges with their ground state (20 atoms, 72 k-points, further k-points of its own for the field's response): 2.0 min on 16 vCPUs (AMD EPYC)."]}}